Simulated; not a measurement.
{"formula": "EuReN3", "space_group": "C2/c", "property": "magnetic ordering temperature, exchange couplings and magnons", "method": {"name": "r²SCAN+U (U = 5.4 eV on Eu) linear response, with a classical Monte Carlo", "program": "The DFT code and UppASD 6.0.2", "known_error": "It gave 0.5 to 2.9 times the measured one, and came within a quarter for none."}, "notes": ["These values belong to the calculated collinear order, which may well not be the real one, and another order would have others.", "The spins are turned slightly, with all the electrons free to relax, and the energy is mapped on E = −Σ J e·e over pairs of unit vectors, so a positive J favours parallel spins.", "The model leaves out anisotropy, which can hold a collinear order against a small gain.", "The Curie–Weiss temperature is much rougher than an ordering temperature, and can have the wrong sign where couplings compete.", "A coupling's neighbours are the number of such pairs that an atom of its first site has, on average.", "With the same couplings, quantum spins S would have mean-field and Curie–Weiss temperatures (S + 1)/S times as large as these classical ones.", "The model leaves out the spins' dipolar energy, which matters where they order at a few kelvin.", "With a U the couplings and magnons may still be too strong. Classical spins order too low, which can hide that in the temperature.", "An element's sites are numbered as they come in the structure.", "The values leave out spin–orbit coupling.", "The remaining notes are on the crystal's structure and ground state.", "r²SCAN can make the volume of a compound of divalent Eu 5% too small.", "r²SCAN puts europium's filled 4f states too high, so the real gap may be much wider than r²SCAN's.", "The ground state's band edges weren't searched for again with spin–orbit coupling, so its gap with that may be too wide. The ground state's two gaps alone don't show whether spin–orbit coupling has inverted the bands.", "r²SCAN can choose the wrong magnetic order, or give one to a crystal that really has none."], "caution": "Some of these results are doubtful; see the notes after them.", "values": {"neel_temperature_K": null, "mean_field_temperature_K": null, "curie_weiss_temperature_K": 13, "model_keeps_the_order": false, "magnon_bandwidth_meV": null, "mean_spins_with_what_they_induce_μB": {"Eu1": 7.0, "Eu2": 7.0}, "chief_couplings": [{"pair": "Eu1–Eu1", "distance_Å": 3.58, "neighbours": 2, "spins": "parallel", "J_meV": 3.14}, {"pair": "Eu1–Eu2", "distance_Å": 3.83, "neighbours": 2, "spins": "opposed", "J_meV": 0.51}, {"pair": "Eu1–Eu2", "distance_Å": 4.06, "neighbours": 1, "spins": "opposed", "J_meV": 0.06}, {"pair": "Eu1–Eu2", "distance_Å": 5.49, "neighbours": 2, "spins": "half opposed", "J_meV": 0.23}, {"pair": "Eu1–Eu2", "distance_Å": 5.9, "neighbours": 1, "spins": "parallel", "J_meV": -0.16}, {"pair": "Eu2–Eu2", "distance_Å": 4.78, "neighbours": 2, "spins": "opposed", "J_meV": -0.43}, {"pair": "Eu2–Eu2", "distance_Å": 6.18, "neighbours": 2, "spins": "parallel", "J_meV": -0.25}]}, "structure": {"cell": {"a": 10.822, "b": 9.964, "c": 6.183, "beta": 108.1}, "sites": [["Eu", "4e", 0, 0.0906, 0.25], ["Eu", "4e", 0, 0.6828, 0.25], ["Re", "8f", 0.2093, 0.411, 0.2495], ["N", "8f", 0.1195, 0.111, 0.6596], ["N", "8f", 0.1343, 0.2572, 0.1561], ["N", "8f", 0.1507, 0.4806, 0.4872]], "relaxed_in": "r²SCAN", "starting_structure": "a guess, made by putting other elements into another crystal's structure, and relaxing or resizing it with learned potentials"}, "ground_state": {"method": "r²SCAN", "program": "dft", "energy_above_hull_meV_per_atom": 0, "magnetic_order": "antiferromagnetic", "kind_of_order_is_decided_in_this_method": null}, "notes_on_the_results": {"notes": ["Europium's couplings are weak, so they can be sensitive to the PAW data, to the U, and to the orbitals on which that acts, which here are orthogonalised pseudo-atomic ones.", "In this calculation it is an insulator.", "All of one atom's couplings add up to: Eu1 +4.95, Eu2 −0.92 meV. In such a sum each counts as positive where it favours this order. The model fades them out between 7 and 14 Å, and each sum is of the faded ones, though the chief couplings are given whole. In the model, parallel spins lie 0.70 meV per spin below this order, with the structure held.", "Cooled in UppASD, the model ends in a spiral or canted state, 1.3 meV per spin below this order. That gain is 57.0% of the cooled state's energy. In that state the Eu1–Eu2 pairs at 3.83 Å that are opposed in this order have a mean cosine of +0.98, and the Eu1–Eu2 pairs at 5.90 Å that are parallel in this order have a mean cosine of −0.97.", "In a classical Monte Carlo (UppASD) the cooled state orders at 8.4 K, against 25 K in mean field. Since that state isn't the collinear order that was calculated, neither of its temperatures is given as a value. Couplings from small turns may not hold so far from the calculated order, so they suggest only that turning some spins would lower it.", "The response is on a k-mesh of 50 points, with a smearing of 0.05 eV.", "The remaining notes are on the crystal's structure and ground state.", "Whether the kind of order is decided isn't given, since it didn't pass our checks."]}, "run_times": {"this_property": ["r²SCAN+U single point (40 atoms, 24 k-points, spin-polarised, light settings): 87 s on 16 vCPUs (Intel Xeon).", "r²SCAN+U single point with exchange couplings (40 atoms, 50 k-points, spin-polarised): 22 min on 16 vCPUs (Intel Xeon).", "UppASD, classical Heisenberg Monte Carlo temperature scan with the model's ground state (8 spins and 556 couplings per cell, supercells of some thousands of spins): 2.9 min on 2 vCPUs (Intel Xeon).", "Together these used 6.4 vCPU-hours."]}}